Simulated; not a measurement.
{"series": "Responses to fields and strains: ZrO2 with 2 Ge on cation sites, in a cell of 32 formula units, as a (111) film", "what_changes": "the strain", "about": "These values are gathered from the members' own records, and the series may have further members that aren't given here. A pair of members is compared in the methods that have both. The methods disagree on it if two put it in opposite orders, each by more than any stated margin, and it's otherwise too close to tell if one is within that margin. Signs are counted likewise. A percentage is null where the mean size is within the margin. Agreement between methods doesn't show that they're right.", "quantities": [{"quantity": "the polar phase's static permittivity normal to the film", "methods_and_checks": ["DFT, for one domain at 0 K, from structures that the learned potential PET-MAD proposed. Each functional has its own relaxations. Against measurements, the static permittivity of stress-free cells in r²SCAN+rVV10 had errors of −31 to +145% (8 values) in HfO2 and its alloys and −11 to +27% (6 values) in ZrO2 and its alloys."], "members": [{"member": "-3%", "note": "No value in r²SCAN+rVV10. It relaxed to a structure nearer to the tetragonal phase."}, {"member": "-2%", "r²SCAN+rVV10": 30.6, "r²SCAN": 33.6, "PBEsol": 32.2, "LDA": 28.6}, {"member": "-1%", "r²SCAN+rVV10": 28.2, "r²SCAN": 28.9, "PBEsol": 29.6, "LDA": 26.9}, {"member": "0%", "r²SCAN+rVV10": 27.9, "r²SCAN": 28.9, "PBEsol": 28.8, "LDA": 26.5}, {"member": "1%", "r²SCAN+rVV10": 28.7, "r²SCAN": 30.1, "PBEsol": 29.5, "LDA": 27.4}, {"member": "2%", "note": "In r²SCAN+rVV10 and r²SCAN the polar cell lies 26 to 30% of the way from the pure phase to the tetragonal phase, so its piezoelectric constants can be far from an undistorted one's.", "r²SCAN+rVV10": 32.1, "r²SCAN": 33.5, "PBEsol": 33.5, "LDA": 31.9}, {"member": "3%", "note": "No value in r²SCAN+rVV10. It distorted past our own limits for counting it as that phase, or changed its variant."}], "agreement": {"margin": 0.3, "all methods": {"on_each_member's_sign": {"agree": 5, "disagree": 0}, "on_each_pair's_order": {"agree": 7, "disagree": 0, "too_close_to_tell": 3}}, "r²SCAN against r²SCAN+rVV10": {"on_each_member's_sign": {"agree": 5, "disagree": 0}, "on_each_pair's_order": {"agree": 8, "disagree": 0, "too_close_to_tell": 2}, "mean_difference": 1.5, "mean_absolute_difference_as_percent_of_the_mean_size": 5.1, "mean_absolute_difference_in_changes_between_members_as_percent_of_their_mean_size": 46.3}, "PBEsol against r²SCAN+rVV10": {"on_each_member's_sign": {"agree": 5, "disagree": 0}, "on_each_pair's_order": {"agree": 8, "disagree": 0, "too_close_to_tell": 2}, "mean_difference": 1.22, "mean_absolute_difference_as_percent_of_the_mean_size": 4.1, "mean_absolute_difference_in_changes_between_members_as_percent_of_their_mean_size": 19.4}, "LDA against r²SCAN+rVV10": {"on_each_member's_sign": {"agree": 5, "disagree": 0}, "on_each_pair's_order": {"agree": 9, "disagree": 0, "too_close_to_tell": 1}, "mean_difference": -1.24, "mean_absolute_difference_as_percent_of_the_mean_size": 4.2, "mean_absolute_difference_in_changes_between_members_as_percent_of_their_mean_size": 34.3}}}, {"quantity": "the polar phase's e33, in C/m²", "methods_and_checks": ["DFT, for one domain at 0 K, from structures that the learned potential PET-MAD proposed. Each functional has its own relaxations. Signs are for an axis along the polarisation, as counted from the fluorite structure. This quantity wasn't checked against measurements in HfO2 or ZrO2."], "members": [{"member": "-3%", "note": "No value in r²SCAN+rVV10. It relaxed to a structure nearer to the tetragonal phase."}, {"member": "-2%", "r²SCAN+rVV10": -2.97, "r²SCAN": -2.7, "PBEsol": -2.85, "LDA": -3.1}, {"member": "-1%", "r²SCAN+rVV10": -2.25, "r²SCAN": -2.01, "PBEsol": -2.14, "LDA": -2.38}, {"member": "0%", "r²SCAN+rVV10": -1.99, "r²SCAN": -1.84, "PBEsol": -1.87, "LDA": -2.06}, {"member": "1%", "r²SCAN+rVV10": -1.94, "r²SCAN": -1.88, "PBEsol": -1.81, "LDA": -1.94}, {"member": "2%", "note": "In r²SCAN+rVV10 and r²SCAN the polar cell lies 26 to 30% of the way from the pure phase to the tetragonal phase, so its piezoelectric constants can be far from an undistorted one's.", "r²SCAN+rVV10": -2.12, "r²SCAN": -2.18, "PBEsol": -2.1, "LDA": -2.13}, {"member": "3%", "note": "No value in r²SCAN+rVV10. It distorted past our own limits for counting it as that phase, or changed its variant."}], "agreement": {"margin": 0.015, "all methods": {"on_each_member's_sign": {"agree": 5, "disagree": 0}, "on_each_pair's_order": {"agree": 8, "disagree": 2}}, "r²SCAN against r²SCAN+rVV10": {"on_each_member's_sign": {"agree": 5, "disagree": 0}, "on_each_pair's_order": {"agree": 8, "disagree": 2}, "mean_difference": 0.132, "mean_absolute_difference_as_percent_of_the_mean_size": 6.9, "mean_absolute_difference_in_changes_between_members_as_percent_of_their_mean_size": 36.2}, "PBEsol against r²SCAN+rVV10": {"on_each_member's_sign": {"agree": 5, "disagree": 0}, "on_each_pair's_order": {"agree": 10, "disagree": 0}, "mean_difference": 0.1, "mean_absolute_difference_as_percent_of_the_mean_size": 4.4, "mean_absolute_difference_in_changes_between_members_as_percent_of_their_mean_size": 9.9}, "LDA against r²SCAN+rVV10": {"on_each_member's_sign": {"agree": 5, "disagree": 0}, "on_each_pair's_order": {"agree": 10, "disagree": 0}, "mean_difference": -0.068, "mean_absolute_difference_as_percent_of_the_mean_size": 3.0, "mean_absolute_difference_in_changes_between_members_as_percent_of_their_mean_size": 16.4}}}, {"quantity": "the polar phase's d33 with its plane clamped, in pm/V", "methods_and_checks": ["DFT, for one domain at 0 K, from structures that the learned potential PET-MAD proposed. Each functional has its own relaxations. Signs are for an axis along the polarisation, as counted from the fluorite structure. This quantity wasn't checked against measurements in HfO2 or ZrO2."], "members": [{"member": "-3%", "note": "No value in r²SCAN+rVV10. It relaxed to a structure nearer to the tetragonal phase."}, {"member": "-2%", "r²SCAN+rVV10": -12.95, "r²SCAN": -16.82, "PBEsol": -13.67, "LDA": -7.94}, {"member": "-1%", "r²SCAN+rVV10": -6.39, "r²SCAN": -6.78, "PBEsol": -6.42, "LDA": -4.03}, {"member": "0%", "r²SCAN+rVV10": -3.76, "r²SCAN": -4.23, "PBEsol": -3.73, "LDA": -2.47}, {"member": "1%", "r²SCAN+rVV10": -1.85, "r²SCAN": -1.98, "PBEsol": -1.82, "LDA": -1.04}, {"member": "2%", "note": "In r²SCAN+rVV10 and r²SCAN the polar cell lies 26 to 30% of the way from the pure phase to the tetragonal phase, so its piezoelectric constants can be far from an undistorted one's.", "r²SCAN+rVV10": 1.89, "r²SCAN": 2.49, "PBEsol": 2.22, "LDA": 2.64}, {"member": "3%", "note": "No value in r²SCAN+rVV10. It distorted past our own limits for counting it as that phase, or changed its variant."}], "agreement": {"margin": 0.05, "all methods": {"on_each_member's_sign": {"agree": 5, "disagree": 0}, "on_each_pair's_order": {"agree": 10, "disagree": 0}}, "r²SCAN against r²SCAN+rVV10": {"on_each_member's_sign": {"agree": 5, "disagree": 0}, "on_each_pair's_order": {"agree": 10, "disagree": 0}, "mean_difference": -0.852, "mean_absolute_difference_as_percent_of_the_mean_size": 20.3, "mean_absolute_difference_in_changes_between_members_as_percent_of_their_mean_size": 27.1}, "PBEsol against r²SCAN+rVV10": {"on_each_member's_sign": {"agree": 5, "disagree": 0}, "on_each_pair's_order": {"agree": 10, "disagree": 0}, "mean_difference": -0.072, "mean_absolute_difference_as_percent_of_the_mean_size": 4.2, "mean_absolute_difference_in_changes_between_members_as_percent_of_their_mean_size": 6.3}, "LDA against r²SCAN+rVV10": {"on_each_member's_sign": {"agree": 5, "disagree": 0}, "on_each_pair's_order": {"agree": 10, "disagree": 0}, "mean_difference": 2.04, "mean_absolute_difference_as_percent_of_the_mean_size": 38.1, "mean_absolute_difference_in_changes_between_members_as_percent_of_their_mean_size": 29.4}}}, {"quantity": "the tetragonal phase's static permittivity normal to the film, with its fourfold axis at about 55° to the film's normal", "methods_and_checks": ["DFT, for one domain at 0 K, from structures that the learned potential PET-MAD proposed. Each functional has its own relaxations. Against measurements, the static permittivity of stress-free cells in r²SCAN+rVV10 had errors of −31 to +145% (8 values) in HfO2 and its alloys and −11 to +27% (6 values) in ZrO2 and its alloys."], "members": [{"member": "-3%", "note": "In r²SCAN+rVV10, r²SCAN and PBEsol the tetragonal cell has distorted with the cell's own period, and only 60% of the Hf and Zr that could have eight bonds keep them. That can halve its permittivity. The other methods are in a less distorted form.", "r²SCAN+rVV10": 30.5, "r²SCAN": 27.5, "PBEsol": 30.4, "LDA": 35.1}, {"member": "-2%", "note": "In r²SCAN the tetragonal cell has distorted with the cell's own period, and only 73% of the Hf and Zr that could have eight bonds keep them. That can halve its permittivity.", "r²SCAN+rVV10": 60.4, "r²SCAN": 80.9, "PBEsol": 65.1, "LDA": 44.9}, {"member": "-1%", "r²SCAN+rVV10": 58.4, "r²SCAN": 92.7, "PBEsol": 62.6, "LDA": 37.9}, {"member": "0%", "r²SCAN+rVV10": 40.3, "r²SCAN": 44.3, "PBEsol": 41.6, "LDA": 34.6}, {"member": "1%", "r²SCAN+rVV10": 32.7, "r²SCAN": 34.3, "PBEsol": 34.2, "LDA": 31.5}, {"member": "2%", "note": "In r²SCAN+rVV10, r²SCAN and PBEsol the tetragonal cell has distorted with the cell's own period, and only 40 to 60% of the Hf and Zr that could have eight bonds keep them. That can halve its permittivity. The other methods are in a less distorted form.", "r²SCAN+rVV10": 28.0, "r²SCAN": 28.0, "PBEsol": 29.7, "LDA": 29.3}, {"member": "3%", "note": "In every method the tetragonal cell has distorted with the cell's own period, and only 33 to 53% of the Hf and Zr that could have eight bonds keep them. That can halve its permittivity.", "r²SCAN+rVV10": 25.6, "r²SCAN": 25.7, "PBEsol": 28.9, "LDA": 35.3}], "agreement": {"margin": 0.4, "all methods": {"on_each_member's_sign": {"agree": 7, "disagree": 0}, "on_each_pair's_order": {"agree": 13, "disagree": 7, "too_close_to_tell": 1}}, "r²SCAN against r²SCAN+rVV10": {"on_each_member's_sign": {"agree": 7, "disagree": 0}, "on_each_pair's_order": {"agree": 19, "disagree": 2}, "mean_difference": 8.21, "mean_absolute_difference_as_percent_of_the_mean_size": 23.0, "mean_absolute_difference_in_changes_between_members_as_percent_of_their_mean_size": 89.6}, "PBEsol against r²SCAN+rVV10": {"on_each_member's_sign": {"agree": 7, "disagree": 0}, "on_each_pair's_order": {"agree": 21, "disagree": 0}, "mean_difference": 2.37, "mean_absolute_difference_as_percent_of_the_mean_size": 6.1, "mean_absolute_difference_in_changes_between_members_as_percent_of_their_mean_size": 12.6}, "LDA against r²SCAN+rVV10": {"on_each_member's_sign": {"agree": 7, "disagree": 0}, "on_each_pair's_order": {"agree": 15, "disagree": 5, "too_close_to_tell": 1}, "mean_difference": -3.9, "mean_absolute_difference_as_percent_of_the_mean_size": 21.2, "mean_absolute_difference_in_changes_between_members_as_percent_of_their_mean_size": 78.7}}}, {"quantity": "the monoclinic phase's static permittivity normal to the film, with its long axis (when stress-free) at about 55° to the film's normal, its twofold axis at about 55° to the film's normal and the normal within its acute angle", "methods_and_checks": ["DFT, for one domain at 0 K, from structures that the learned potential PET-MAD proposed. Each functional has its own relaxations. Against measurements, the static permittivity of stress-free cells in r²SCAN+rVV10 had errors of −31 to +145% (8 values) in HfO2 and its alloys and −11 to +27% (6 values) in ZrO2 and its alloys."], "members": [{"member": "-2%", "note": "In every method the monoclinic cell lies 38 to 44% of the way from the pure phase to the tetragonal phase, so its permittivity can be far from an undistorted one's.", "r²SCAN+rVV10": 20.2, "r²SCAN": 20.2, "PBEsol": 21.0}, {"member": "-1%", "note": "In every method the monoclinic cell lies 30 to 40% of the way from the pure phase to the polar phase or the tetragonal phase, so its permittivity can be far from an undistorted one's.", "r²SCAN+rVV10": 21.6, "r²SCAN": 21.4, "PBEsol": 22.9, "LDA": 23.0}, {"member": "0%", "note": "In every method the monoclinic cell lies 29 to 38% of the way from the pure phase to the polar phase or the tetragonal phase, so its permittivity can be far from an undistorted one's.", "r²SCAN+rVV10": 24.6, "r²SCAN": 23.4, "PBEsol": 24.7, "LDA": 23.8}], "agreement": {"margin": 0.2, "all methods": {"on_each_member's_sign": {"agree": 3, "disagree": 0}, "on_each_pair's_order": {"agree": 3, "disagree": 0}}, "r²SCAN against r²SCAN+rVV10": {"on_each_member's_sign": {"agree": 3, "disagree": 0}, "on_each_pair's_order": {"agree": 3, "disagree": 0}, "mean_difference": -0.467, "mean_absolute_difference_as_percent_of_the_mean_size": 2.1, "mean_absolute_difference_in_changes_between_members_as_percent_of_their_mean_size": 27.3}, "PBEsol against r²SCAN+rVV10": {"on_each_member's_sign": {"agree": 3, "disagree": 0}, "on_each_pair's_order": {"agree": 3, "disagree": 0}, "mean_difference": 0.733, "mean_absolute_difference_as_percent_of_the_mean_size": 3.3, "mean_absolute_difference_in_changes_between_members_as_percent_of_their_mean_size": 27.3}, "LDA against r²SCAN+rVV10": {"on_each_member's_sign": {"agree": 2, "disagree": 0}, "on_each_pair's_order": {"agree": 1, "disagree": 0}, "mean_difference": 0.3, "mean_absolute_difference_as_percent_of_the_mean_size": 4.8, "mean_absolute_difference_in_changes_between_members_as_percent_of_their_mean_size": 73.3}}}, {"quantity": "the monoclinic phase's static permittivity normal to the film, with its long axis (when stress-free) at about 55° to the film's normal, its twofold axis at about 55° to the film's normal and the normal within its obtuse angle", "methods_and_checks": ["DFT, for one domain at 0 K, from structures that the learned potential PET-MAD proposed. Each functional has its own relaxations. Against measurements, the static permittivity of stress-free cells in r²SCAN+rVV10 had errors of −31 to +145% (8 values) in HfO2 and its alloys and −11 to +27% (6 values) in ZrO2 and its alloys."], "members": [{"member": "2%", "r²SCAN+rVV10": 21.6, "r²SCAN": 21.8, "PBEsol": 22.4, "LDA": 21.2}, {"member": "3%", "r²SCAN+rVV10": 21.1, "r²SCAN": 21.4, "PBEsol": 22.0, "LDA": 20.8}], "agreement": {"margin": 0.2, "all methods": {"on_each_member's_sign": {"agree": 2, "disagree": 0}, "on_each_pair's_order": {"agree": 1, "disagree": 0}}, "r²SCAN against r²SCAN+rVV10": {"on_each_member's_sign": {"agree": 2, "disagree": 0}, "on_each_pair's_order": {"agree": 1, "disagree": 0}, "mean_difference": 0.25, "mean_absolute_difference_as_percent_of_the_mean_size": 1.2, "mean_absolute_difference_in_changes_between_members_as_percent_of_their_mean_size": 20.0}, "PBEsol against r²SCAN+rVV10": {"on_each_member's_sign": {"agree": 2, "disagree": 0}, "on_each_pair's_order": {"agree": 1, "disagree": 0}, "mean_difference": 0.85, "mean_absolute_difference_as_percent_of_the_mean_size": 4.0, "mean_absolute_difference_in_changes_between_members_as_percent_of_their_mean_size": 20.0}, "LDA against r²SCAN+rVV10": {"on_each_member's_sign": {"agree": 2, "disagree": 0}, "on_each_pair's_order": {"agree": 1, "disagree": 0}, "mean_difference": -0.35, "mean_absolute_difference_as_percent_of_the_mean_size": 1.6, "mean_absolute_difference_in_changes_between_members_as_percent_of_their_mean_size": 20.0}}}]}